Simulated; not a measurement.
{"formula": "PrBi", "space_group": "Fm-3m", "property": "Bader charges", "method": {"name": "r²SCAN+rVV10, with Bader's analysis of the density", "program": "our DFT code", "known_error": "In our tests on ten compounds of lanthanides with 4f in the core, our DFT code's charge on the lanthanide was 0.03 to 0.08 e higher than VASP's, and no other element's differed by more."}, "notes": ["A Bader charge is not an oxidation state: in a salt it's usually smaller, and in an alloy it also counts how the atoms share the space.", "Our own script averages the atoms' charges, and gives any maximum of the density on a bond between two like atoms of a non-metal or metalloid to those atoms.", "Electrons between the atoms, as in an electride, count as an atom's unless the density has a maximum there.", "The values leave out spin–orbit coupling.", "The remaining notes are on the crystal's structure and ground state.", "Pr is calculated as trivalent, with its 4f electrons held in the core, so their moment and levels are left out. Its PAW file is pslibrary's, regenerated with an added f projector that was set by agreement with VASP.", "The ground state's values with spin–orbit coupling are our DFT code's without it, plus the changes that VASP finds in r²SCAN, since our DFT code can't add it with our PAW files that hold 4f electrons in the core."], "values": {"mean_charges_e": {"Pr": 1.55, "Bi": -1.55}, "mean_basin_volumes_Å3": {"Pr": 23.6, "Bi": 45.8}}, "structure": {"cell": {"a": 6.521}, "sites": [["Pr", "4a", 0, 0, 0], ["Bi", "4b", 0.5, 0.5, 0.5]], "relaxed_in": "r²SCAN+rVV10", "starting_structure": "a measured one from the Crystallography Open Database"}, "ground_state": {"method": "r²SCAN+rVV10", "program": "our DFT code", "energy_above_hull_meV_per_atom": 0, "magnetic_order_without_4f_moments": "none"}, "run_times": {"this_property": ["Our DFT code, r²SCAN+rVV10 single point with Bader charges (2 atoms, 15×15×15 k-mesh): 8 s on 4 vCPUs (AMD EPYC)."]}}